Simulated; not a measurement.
{"formula": "AgAlTeSe", "space_group": "I2_12_12_1", "property": "point defect", "of": {"defect": "F on Te's site"}, "method": {"name": "r²SCAN+rVV10 supercell at one k-point, searched from several starting structures in PBEsol, corrected for its size, and set against HSE06's band edges", "program": "VASP 6.6.1, with our DFT code for the band edges and the permittivity, and pydefect 0.10.1 for the correction"}, "notes": ["Charges from +1 to −1 were calculated, in a supercell of 48 atoms whose images lie 11.4 Å apart. There, at one mean-value k-point, away from Γ, VASP relaxed eleven defect structures with PBEsol, and then, with r²SCAN+rVV10, the best at each charge that the defect held. A relaxation stops, often at its first step in the second functional, once it is predicted to gain under 4 meV more in the first or 8 meV in the second, and that gain is counted. One that runs out of steps may have up to 50 meV left. The size correction (after Kumagai and Oba) uses a static permittivity of 8.8 to 9.2 by axis.", "F₂ is taken as no richer than at 1000 K and 1 bar, and all else is at 0 K.", "Only the nearest neighbours are listed, so longer bonds may be left out.", "The remaining notes are on the crystal's structure and ground state.", "r²SCAN+rVV10 puts Cu's and Ag's filled d levels too high, so such a compound's gap is typically 0.6 to 1.1 eV too narrow, and can close.", "With spin–orbit coupling a gap in r²SCAN+rVV10 is usually too narrow, so it needn't be nearer the real one than the gap without."], "structure": {"cell": {"a": 6.078, "b": 6.281, "c": 11.382}, "sites": [["Ag", "4c", 0, 0.25, 0.1107], ["Al", "4c", 0, 0.25, 0.6164], ["Te", "4a", 0.7328, 0, 0.25], ["Se", "4b", 0.25, 0.9593, 0]], "relaxed_in": "r²SCAN+rVV10", "starting_structure": "a calculated one, made by putting other elements into a structure from the Materials Project or the Crystallography Open Database and relaxing it with the learned potential PET-OMat"}, "values": {"host_band_gap_eV": 2.07, "stable_charges": [1, -1], "transition_levels": [{"charges": "+1/-1", "above_valence_band_eV": 1.3, "below_conduction_band_eV": 0.76}], "formation_energy_with_fermi_level_at_valence_band_top_eV": {"+1": 1.17, "0": 2.68, "-1": 3.78}, "formation_energy_with_fermi_level_in_mid_gap_eV": 2.21, "growth_for_these_energies": {"favours_the_defect": "most", "chemical_potentials_from_elements_at_0_K_eV": {"F": -4.84, "Te": -0.25}, "in_equilibrium_with": ["the phases into which the crystal would decompose, in its place", "elemental Ag", "solid AgAlTe₂ from the Materials Project", "solid Ag₂Te from our own calculations", "solid AlF₃ from the Materials Project"]}, "capture_of_a_carrier": {"charge_before": -1, "captures": "hole", "zero_phonon_line_eV": 1.1, "relaxation_energy_eV": 0.28, "mean_phonon_energy_meV": 28, "huang_rhys_factor": null, "classical_barrier_to_nonradiative_capture_eV": 0.59, "emission_peak_if_radiative_eV": 0.82, "emission_width_at_300_K_eV": 0.3}}, "ground_state": {"method": "r²SCAN+rVV10", "program": "our DFT code", "energy_above_hull_meV_per_atom": 27, "magnetic_order": "none"}, "notes_on_the_results": {"notes": ["Aligned by the mean electrostatic potential, HSE06's valence-band top lies 0.36 eV below r²SCAN+rVV10's, and its conduction-band bottom 0.14 eV above r²SCAN+rVV10's, whose gap is 1.57 eV with the supercell's settings. These values leave out spin–orbit coupling, which narrows the ground state's gap by 0.14 eV. Unless it is said below, a deep level stays put while those edges move, so its depth changes by that edge's shift.", "The level (+1/−1) takes more than one electron at once (negative U), and there the charge 0 lies 0.21 eV higher.", "At a charge of +1, it has 2 Al at 1.87 Å, where Te had 2 Al at 2.60 Å and 2 Ag at 2.76 Å (of which 2 Ag are now 4.01 Å away), and lies 1.0 Å off the site. At a charge of −1, it has 1 Al at 1.68 Å and 1 Ag at 2.82 Å, where Te had 2 Al at 2.60 Å and 2 Ag at 2.76 Å (of which 1 Ag is now 3.04 Å away and 1 Al is now 3.36 Å away), and lies 1.3 Å off the site, and one Ag atom has moved 1.3 Å towards the defect's site.", "These energies put the crystal 27 meV per atom above its competing phases of other formulas, which is within the functional's error, so it is taken as level with them, which narrows the chemical potentials' range or fixes them.", "At a charge of −1 the defect can capture a hole from the valence-band top, which frees 1.10 eV. The atoms then move, by 5.7 amu^½ Å in mass-weighted distance, and give 0.28 eV to phonons, so the emission peaks at 0.82 eV. Of that relaxation, 0.05 eV is the correction for the cell's size, mostly for the ions' polarisation beyond it. The motion and its forces are only those within the cell. By the forces that set off that motion, the phonons' mean energy is 28 meV, and so the Huang–Rhys factor is 10. That makes the band 0.21 eV wide at half its height in the cold, and 0.30 eV at 300 K. The two states' parabolas cross 0.59 eV up, which is the classical barrier to capture without light. Any error in HSE06's gap passes into these energies. This capture is at the level (0/−1), 1.10 eV above the valence-band top and 0.97 eV below the conduction-band bottom. That isn't among the levels above, since the state at a charge of 0 misses being stable by 0.21 eV where it comes nearest. In that state, with one unpaired electron and 44% of the atoms' spin on one Ag and one Al, it has 1 Al at 1.68 Å and 1 Ag at 2.86 Å, where Te had 2 Al at 2.60 Å and 2 Ag at 2.76 Å (of which 1 Ag is now 3.23 Å away and 1 Al is now 3.31 Å away), and lies 1.0 Å off the site, and one Ag atom has moved 1.4 Å off its site. Stiff modes rule the phonons' mean energy, and far softer ones the atoms' motion, so that Huang–Rhys factor can't be trusted. In our tests in GaN, this method's emission peaks were 0.15 to 0.9 eV too low."], "on_the_method": {"known_error": "Twenty donors' levels were 0.15 eV from measured ones on average, but the seven deeper than 0.1 eV were 0.4 off and the worst 1.4; formation energies were 0.5 eV off for Schottky and Frenkel pairs, nearly all in halides, and a like calculation of neutral oxygen vacancies was 0.8 eV off."}}, "run_times": {"this_property": ["Our DFT code, r²SCAN single point, 2 runs (8 atoms): 12 s (48 k-points) and 19 s (180 k-points) on 4 vCPUs (AMD EPYC).", "Our DFT code, r²SCAN single point with band energies, 2 runs (8 atoms, 48 k-points): 9 s (bands at 4 k-points) and 21 s (bands at 76 k-points) on 4 vCPUs (AMD EPYC).", "Our DFT code, HSE06 single point with band energies (8 atoms, 48 k-points, bands at 2 k-points): 57 s on 16 vCPUs (AMD EPYC).", "Our DFT code, r²SCAN single point with band energies (8 atoms, 5×5×5 k-mesh, bands at 4 k-points): 12 s on 4 vCPUs (AMD EPYC).", "Our DFT code, r²SCAN DFPT Γ-point phonons, permittivity and Born charges with their ground state (8 atoms, 72 k-points, 6×6×6 k-mesh for the density and further k-points of its own for the field's response): 56 s on 16 vCPUs (AMD EPYC).", "pydefect, finite-size charge corrections, 11 runs: 2 to 3 s each on 4 vCPUs (Intel Xeon), summing to 29 s.", "Its runs, timed or not, include those on the perfect crystal, and any on an element, but not those behind its hull of competing phases."]}}